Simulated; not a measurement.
{"material": "amorphous C₅₁H₄₉ at 2.168 g/cm³", "nominal_atomic_percent": {"C": 51.0, "H": 49.0}, "how_its_cells_were_made": "Learned potentials (NEPs) cooled 6 melts of about 151 atoms (starting temperature 4000 K) at 8.8 to 35 K/ps, at the stated density. Of several coolings of each, the amorphous one of lowest energy was annealed by the learned potential PET-MAD. The amorphous ones were 6 from NEP89. VASP, in r²SCAN+rVV10 without spin, then relaxed each glass's atoms at 0 K. Springs hindered gas molecules from forming while it was hot. The density is an input. So fast a quench leaves far more dangling bonds than a real film has, and the composition may really crystallise or unmix.", "cell": "Number 6 of 6. One cell's values scatter about the glass's.", "atoms_in_the_cell": {"C": 77, "H": 74}, "structure": {"method": "A learned potential's quench, last relaxed in r²SCAN+rVV10 by our DFT code.", "cubic_cell_side_angstrom": 9.148, "positions_angstrom": {"C": [[5.22, 4.1, 3.89], [8.01, 9.12, 5.71], [8.03, 8.53, 3.44], [5.59, 4.86, 1.51], [6.98, 2.45, 4.44], [4.06, 1.26, 8.31], [3.09, 6.02, 5.18], [0.23, 3.33, 0.05], [0.04, 4.7, 8.74], [6.17, 4.08, 6.19], [4.21, 5.33, 5.86], [0.36, 3.99, 6.32], [4.32, 7.96, 0.34], [0.65, 4.99, 7.4], [2.71, 3.23, 1.74], [7.09, 9.05, 4.48], [5.57, 3.46, 0.99], [7.52, 0.74, 6.89], [2.0, 5.06, 4.7], [2.51, 7.09, 2.33], [6.9, 2.99, 5.83], [2.51, 1.24, 3.9], [7.16, 8.73, 1.14], [5.04, 0.99, 5.2], [0.45, 5.37, 2.05], [3.26, 7.75, 8.45], [2.24, 9.09, 4.61], [8.1, 0.31, 8.22], [6.21, 1.13, 4.22], [5.53, 7.11, 0.24], [1.55, 2.67, 2.07], [8.93, 4.09, 2.52], [0.42, 5.75, 0.57], [1.38, 1.57, 3.02], [1.8, 8.19, 8.66], [3.03, 3.76, 0.37], [8.13, 0.0, 2.13], [1.47, 8.26, 3.99], [6.96, 5.27, 1.85], [0.28, 0.95, 8.6], [7.52, 4.4, 2.95], [3.54, 1.04, 0.52], [0.01, 2.62, 6.85], [5.44, 6.48, 3.14], [5.0, 5.72, 0.42], [2.63, 3.15, 6.22], [1.26, 7.35, 3.05], [7.67, 2.26, 6.83], [0.14, 6.59, 2.8], [1.39, 0.26, 7.9], [4.89, 5.11, 2.83], [6.59, 7.53, 1.19], [6.49, 3.4, 3.39], [5.12, 0.2, 2.22], [4.32, 9.09, 1.06], [2.69, 7.13, 6.15], [4.5, 8.73, 5.25], [6.92, 6.18, 7.49], [6.27, 4.76, 7.55], [3.32, 6.69, 7.44], [7.41, 6.56, 6.13], [4.07, 5.57, 7.29], [7.03, 0.58, 0.09], [4.94, 4.9, 8.31], [4.7, 2.5, 8.02], [8.44, 7.68, 6.04], [4.48, 3.57, 9.02], [7.95, 7.06, 3.24], [3.09, 8.58, 5.72], [0.22, 3.02, 1.5], [6.04, 7.29, 7.97], [0.3, 2.37, 8.28], [6.07, 2.55, 2.2], [5.21, 4.61, 5.29], [5.62, 1.28, 2.81], [1.56, 3.81, 5.44], [6.78, 6.66, 2.36]], "H": [[6.46, 3.39, 0.37], [4.55, 0.45, 7.79], [1.5, 5.15, 2.22], [8.04, 2.24, 4.26], [6.05, 0.56, 8.8], [4.51, 2.85, 7.02], [7.68, 5.0, 3.84], [8.75, 2.16, 1.62], [9.02, 7.69, 6.95], [3.81, 1.88, 1.12], [9.01, 8.73, 3.87], [3.96, 5.84, 0.7], [8.12, 4.76, 8.64], [3.4, 1.08, 3.29], [8.93, 0.46, 5.38], [5.35, 1.31, 6.18], [7.56, 5.24, 0.97], [1.09, 0.02, 6.88], [0.46, 1.67, 3.6], [5.54, 6.63, 4.2], [2.35, 4.68, 3.74], [8.09, 1.07, 2.26], [4.7, 7.16, 2.76], [4.45, 3.32, 3.86], [6.4, 8.25, 4.66], [2.38, 3.22, 8.84], [9.11, 8.89, 1.75], [5.27, 8.5, 2.84], [0.52, 1.88, 6.23], [1.61, 7.15, 6.25], [2.81, 3.69, 7.14], [5.77, 2.33, 8.0], [3.55, 3.0, 2.38], [7.18, 1.58, 0.46], [6.47, 0.52, 6.99], [7.74, 6.61, 4.19], [1.43, 6.05, 0.31], [6.62, 8.18, 7.92], [2.72, 2.06, 4.55], [2.98, 0.11, 6.55], [7.76, 6.21, 8.17], [7.04, 2.26, 1.82], [2.38, 6.9, 1.29], [3.47, 6.5, 4.29], [1.22, 0.69, 2.39], [0.34, 5.98, 7.08], [1.23, 3.13, 4.67], [7.31, 2.59, 7.8], [0.31, 3.82, 3.43], [7.84, 5.68, 5.67], [2.23, 0.95, 7.82], [6.91, 4.14, 8.14], [2.46, 0.97, 0.62], [5.14, 8.12, 5.88], [3.57, 8.54, 7.78], [1.17, 7.37, 8.34], [1.72, 5.06, 7.55], [4.53, 8.28, 4.27], [3.01, 6.24, 2.74], [3.55, 3.14, 5.68], [8.94, 6.63, 0.43], [3.13, 7.97, 2.43], [8.29, 8.4, 8.25], [0.44, 0.83, 0.52], [1.1, 5.63, 4.49], [2.74, 4.8, 0.25], [0.02, 7.39, 5.28], [1.58, 8.34, 0.57], [5.24, 7.44, 7.28], [4.29, 1.7, 4.93], [8.68, 4.32, 5.69], [3.82, 5.09, 2.68], [6.53, 6.79, 5.55], [2.39, 2.12, 6.49]]}}, "density": {"method": "It's an input.", "g_per_cm3": 2.17}, "pressure": {"method": "The static pressure at that density, in r²SCAN+rVV10 by our DFT code.", "known_error": "It was within 1.5 GPa of VASP's in 19 films. It depends on the quench, and isn't a prediction of a deposited film's stress.", "caution": "Some of these results are doubtful; see the notes after them.", "gpa": 23.8, "notes_on_the_results": {"caution": ["At this density the quenched network is strongly compressed, so the values below aren't those of a film that is free of stress."]}}, "thermal_conductivity": {"method": "Calculated by the harmonic theory of Allen and Feldman, in r²SCAN+rVV10 without spin, by our plane-wave PAW DFT code. That relaxed the cell's atoms again at its volume, to 0.003 eV/Å, and found its force constants by perturbation theory, at 500 eV and the k-point (¼, ¼, ¼). They were interpolated to 4×4×4 wavevectors. The long-ranged forces of the Born charges are left out in this cell, where the filled and empty levels at that k-point, which may be a defect's, lie within 0.5 eV, and the levels there are smeared by 0.05 eV. A mode's diffusivity sums its couplings to the others by the heat flux, and we gave that sum's delta function a Gaussian's standard deviation of 2.6 meV, which is four spacings of the lower half of the modes. The modes have Bose–Einstein statistics, and the structure is frozen at every temperature. Anharmonicity, the long free paths of sound waves, any electrons' heat and a film's interfaces are left out.", "known_error": "It failed its check, and can read far too low. For 17 films of silicon nitride, silicon and carbon at room temperature, it gave a median 0.7 of the measured value, and 0.4 to 1.0 for eight in ten. It told them apart no better than one constant does. Hydrogenated silicon came out at a third of the measured value, and a bulk diamond-like carbon at under a tenth. Three carbon films read 0.8 to 1.5 at room temperature, and 0.4 to 0.9 at 100 K.", "cautions": ["Some of these results are doubtful; see the notes after them."], "at_300_k_w_per_m_k": 1.26, "along_x_y_and_z_at_300_k_w_per_m_k": [1.02, 1.37, 1.4], "by_temperature_w_per_m_k": {"100 K": 0.389, "150 K": 0.659, "200 K": 0.894, "250 K": 1.09, "300 K": 1.26, "400 K": 1.52, "500 K": 1.71, "600 K": 1.84}, "notes_on_the_results": {"cautions": ["In this cell, halving or doubling the Gaussian changes the value at 100 K by 23%."]}}, "run_times": ["r²SCAN+rVV10 relaxation, perturbation theory and Allen–Feldman sums in our DFT code (151 atoms): 495 s on 16 vCPUs (AMD EPYC)."]}